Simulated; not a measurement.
{"formula": "Sr3P3O10Cl", "space_group": "Pnma", "property": "effective masses", "method": {"name": "r²SCAN without spin–orbit coupling or phonons, as the bare bands' conductivity masses, averaged over each edge's carriers at 300 K", "program": "The DFT code and BoltzTraP2 26.3.1", "known_error": "We have no test on bands as narrow as its holes', whose masses depend strongly on the functional, and whose real carriers often hop as small polarons, while in our tests the electrons' masses of 12 semiconductors were 8% off HSE06's."}, "notes": ["A carrier's mass is the harmonic mean over directions.", "The distance to the next band is the least at one k-point, among the states within 0.1 eV of the edge.", "A density-of-states mass gives the effective density of states at 300 K, and can lie under the conductivity mass where a band isn't parabolic.", "The remaining notes are on the crystal's structure and ground state.", "The gap in r²SCAN is typically 20 to 30% too narrow, by our tests."], "values": {"electron_mass_mₑ": 0.48, "electron_masses_by_direction_mₑ": {"along b": 0.45, "along c": 0.49, "along a": 0.51}, "electron_density_of_states_mass_mₑ": 0.48, "effective_density_of_conduction_states_at_300_K_per_cm3": 8.3e+18, "conduction_bottom_at": "Γ", "distance_to_the_next_conduction_band_eV": 1.07, "hole_mass_mₑ": 8.3, "hole_masses_by_direction_mₑ": {"along b": 6.6, "along c": 8.1, "along a": 12}, "hole_density_of_states_mass_mₑ": 6.5, "effective_density_of_valence_states_at_300_K_per_cm3": 4.2e+20, "valence_top_at": "Γ", "distance_to_the_next_valence_band_eV": 0.0}, "structure": {"cell": {"a": 10.613, "b": 10.75, "c": 8.77}, "sites": [["Sr", "4c", 0.236, 0.25, 0.1175], ["Sr", "8d", 0.0031, 0.0331, 0.7652], ["P", "4c", 0.239, 0.25, 0.6884], ["P", "8d", 0.2257, 0.0261, 0.4719], ["O", "4c", 0.1605, 0.25, 0.8304], ["O", "4c", 0.3791, 0.25, 0.7006], ["O", "8d", 0.1276, 0.5719, 0.5112], ["O", "8d", 0.14, 0.0119, 0.007], ["O", "8d", 0.1863, 0.1357, 0.5928], ["O", "8d", 0.2076, 0.0751, 0.3124], ["Cl", "4c", 0.4666, 0.25, 0.3157]], "relaxed_in": "r²SCAN", "starting_structure": "a measured one from the Crystallography Open Database"}, "ground_state": {"method": "r²SCAN", "program": "dft", "energy_above_hull_meV_per_atom": 1, "magnetic_order": "none"}, "run_times": {"this_property": ["r²SCAN single point with band energies, 6 runs (68 atoms, 3×3×3 k-mesh): from 21 s (bands at 16 k-points) to 3.0 min (bands at 320 k-points) on 16 vCPUs, summing to 12 min.", "BoltzTraP2, band interpolation and Boltzmann transport (68 atoms, 15 bands, 268 irreducible k-points): 6 s on 4 vCPUs (AMD EPYC).", "Together these used 3.1 vCPU-hours."]}}